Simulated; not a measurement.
{"formula": "TaCoPd", "space_group": "C2/m", "property": "plasma frequency and Fermi velocity", "method": {"name": "r²SCAN", "program": "The DFT code and BoltzTraP2 26.3.1", "known_error": "In our tests on 28 metals, its plasma frequencies missed the measured ones by 13% in the median and were mostly too high, most of all in the magnets Fe and FeSn, at 1.7 and 2.6 times the measured."}, "notes": ["BoltzTraP2 interpolated the bands from 872 irreducible k-points. The sums over the Fermi surface are at 300 K, without spin–orbit coupling. The plasma frequency is Drude's, unscreened. All electrons are taken to have one mean free path λ, which isn't calculated. Correlations that make electrons heavier are left out.", "These are the figures of the magnetic order that is given, and can change much with that order.", "The remaining notes are on the crystal's structure and ground state.", "r²SCAN puts the magnetic metals Cr, Fe and Co too low in energy beside many of their compounds, so one that has been made can seem unstable, most of all where that element is among its competing phases.", "r²SCAN can give a metal moments that are too large, or that the real one lacks, and can choose the wrong order."], "structure": {"cell": {"a": 9.029, "b": 3.138, "c": 6.559, "beta": 110.17}, "sites": [["Ta", "4i", 0.0133, 0, 0.2417], ["Co", "4i", 0.3394, 0, 0.9537], ["Pd", "4i", 0.3306, 0, 0.3916]], "relaxed_in": "r²SCAN", "starting_structure": "a calculated one from the Alexandria database"}, "values": {"plasma_frequency_eV": 2.31, "rms_fermi_velocity_1e5_m_per_s": 3.14, "resistivity_times_mean_free_path_1e-16_ohm_m2": 32.0, "lowest_plasma_frequency_eV": 2.19, "highest_plasma_frequency_eV": 2.42, "resistivity_times_mean_free_path_along_best_axis_1e-16_ohm_m2": 30.8, "resistivity_times_mean_free_path_along_worst_axis_1e-16_ohm_m2": 32.9}, "ground_state": {"method": "r²SCAN", "program": "dft", "energy_above_hull_meV_per_atom": 28, "magnetic_order": "antiferromagnetic"}, "notes_on_the_results": {"notes": ["The plasma frequency is 2.42 eV at 13° from a, 2.32 at 13° from the normal to the ab plane and 2.19 along b, with a root mean square of 2.31. On their own k-mesh, these sums have 0.30 states per eV and atom at the Fermi level.", "The resistivity times λ is 30.8 × 10⁻¹⁶ Ω m² at 17° from c, 32.5 along b and 32.9 at 17° from the normal to the bc plane, with a harmonic mean of 32.0."]}, "run_times": {"this_property": ["r²SCAN single point with band energies, 6 runs (12 atoms, 480 k-points, spin-polarised): from 37 s (bands at 126 k-points) to 63 s (bands at 436 k-points) on 16 vCPUs (Intel Xeon), summing to 4.6 min.", "BoltzTraP2, band interpolation and Boltzmann transport, 3 runs (12 atoms): from 4 s (14 bands, 126 irreducible k-points) to 6 s (16 bands, 872 irreducible k-points) on 4 vCPUs (AMD EPYC), summing to 15 s.", "Together these used 74 vCPU-minutes."]}}